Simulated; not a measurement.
{"formula": "YNi6Pt6", "space_group": "Immm", "property": "electric field gradients and quadrupole couplings", "method": {"name": "r²SCAN", "program": "our DFT code", "known_error": "These runs use our DFT code's usual PAW data, as the ground state did."}, "notes": ["The gradients are for atoms at rest. Vzz is the tensor's principal value of largest size. A coupling is the size of eQVzz/h, for the isotope's tabulated quadrupole moment Q (Stone, IAEA, INDC(NDS)-0833, 2021). A site's number counts its element's sites in the structure's order.", "Spin–orbit coupling is left out, which can move the gradients at and beside Pt. In our tests it moved some heavy elements' by next to nothing, and Bi's in Bi₂Se₃ by over half.", "The gradients are those of the magnetic state, whose order, uneven filling of the orbitals or slight distortion can give a site a gradient or an asymmetry that the structure's symmetry forbids. Where it makes a site's atoms differ, the largest is given. An NQR line leaves out the hyperfine field of that order, which would split it.", "The remaining notes are on the crystal's structure and ground state.", "r²SCAN can give a metal moments that are too large, or that the real one lacks, and can choose the wrong order."], "caution": "Some of these results are doubtful; see the notes after them.", "structure": {"cell": {"a": 4.922, "b": 8.551, "c": 8.722}, "sites": [["Y", "2a", 0, 0, 0], ["Ni", "4j", 0.5, 0, 0.2365], ["Ni", "8k", 0.25, 0.25, 0.25], ["Pt", "4g", 0, 0.3424, 0], ["Pt", "4h", 0, 0.3029, 0.5], ["Pt", "4i", 0, 0, 0.3425]], "relaxed_in": "r²SCAN", "starting_structure": "a calculated one from the Alexandria database"}, "values": {"sites": {"Y": {"Vzz_1e21_V_per_m2": -2.49, "asymmetry": 0.65}, "Ni1": {"Vzz_1e21_V_per_m2": 5.44, "asymmetry": 0.17, "isotope": "61Ni", "quadrupole_coupling_size_MHz": 21.3, "highest_NQR_line_MHz": 10.7}, "Ni2": {"Vzz_1e21_V_per_m2": 3.76, "asymmetry": 0.93, "isotope": "61Ni", "quadrupole_coupling_size_MHz": 14.7, "highest_NQR_line_MHz": 8.37}, "Pt1": {"Vzz_1e21_V_per_m2": -3.66, "asymmetry": 0.22, "Vzz_axis": "along c"}, "Pt2": {"Vzz_1e21_V_per_m2": 8.1, "asymmetry": 0.72, "Vzz_axis": "along b"}, "Pt3": {"Vzz_1e21_V_per_m2": -6.1, "asymmetry": 0.17, "Vzz_axis": "along b"}}}, "ground_state": {"method": "r²SCAN", "program": "our DFT code", "energy_above_hull_meV_per_atom": 46, "magnetic_order": "ferromagnetic"}, "notes_on_the_results": {"notes": ["At Pt1, a coarser mesh of k-points changes the gradient by 7%.", "By Löwdin's projections in our DFT code, Pt1's d orbitals hold 9.10 electrons, and dxy + dx²−y² − (dxz + dyz)/2 − dz² is +0.08, with z along the axis of Vzz; Pt2's d orbitals hold 9.08 electrons, and dxy + dx²−y² − (dxz + dyz)/2 − dz² is −0.07, with z along the axis of Vzz; Pt3's d orbitals hold 9.07 electrons, and dxy + dx²−y² − (dxz + dyz)/2 − dz² is +0.04, with z along the axis of Vzz. These counts move charge from anions to cations, so they compare only between sites with like neighbours, and to about 0.03 electron. A positive imbalance makes Vzz more positive, but uneven p orbitals, which aren't counted, often outweigh it.", "The gradient at Pt1, Pt2 and Pt3 is what is left of large parts that cancel.", "The gradient at Ni1 and Ni2 is less sure than the known error says. In our repeats of gradients over 0.3 × 10²¹ V/m² that passed our other checks, our DFT code's and VASP's sizes differed by over a quarter at 17 of 48 sites of Ni, against 4% of the sites of most other elements.", "At Y, Ni1 and Ni2, a coarser mesh of k-points may change the gradient by up to a quarter, or by 0.04 × 10²¹ V/m² where it is small.", "We haven't compared a gradient at Pt1, Pt2 and Pt3 with measurement, so the known error doesn't cover it.", "Where the asymmetry is near 1, Vzz's sign and axis say little."]}, "run_times": {"this_property": ["Our DFT code, r²SCAN single point with electric field gradients (13 atoms, 1,215 k-points, spin-polarised): 3.5 min on 16 vCPUs (Intel Xeon).", "Our DFT code, r²SCAN single point with electric field gradients on a coarser k-mesh as a check (13 atoms, 500 k-points, spin-polarised): 85 s on 16 vCPUs (Intel Xeon).", "Our DFT code, r²SCAN single point (13 atoms, 600 k-points, spin-polarised): 4.7 min on 32 vCPUs (Intel Xeon).", "Together these used 3.8 vCPU-hours."]}}